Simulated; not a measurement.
{"formula": "TiV2Sb", "space_group": "Ama2", "property": "magnetic moments under pressure", "method": {"name": "r²SCAN, from cells of slightly less and more volume with the shape and atoms relaxed, at 0 K", "program": "dft", "known_error": "In our tests of r²SCAN on three strongly magnetic metals, the net moment's fall with pressure was within 12% of the measured one in two of them, but three times too small in YFe₂, and in 29 crystals whose d ln m/d ln V was 1 or more, another meta-GGA found no magnetic order in half, and typically differed by a factor of two in the rest."}, "notes": ["The values leave out spin–orbit coupling.", "The remaining notes are on the crystal's structure and ground state.", "r²SCAN can give a metal moments that are too large, or that the real one lacks, and can choose the wrong order."], "structure": {"cell": {"a": 5.025, "b": 7.093, "c": 7.12}, "sites": [["Ti", "4b", 0.25, 0.1275, 0], ["V", "4a", 0, 0, 0.3767], ["V", "4b", 0.25, 0.3766, 0.2524], ["Sb", "4b", 0.25, 0.2476, 0.6257]], "relaxed_in": "r²SCAN", "starting_structure": "a calculated one from the Open Quantum Materials Database"}, "values": {"log_moment_slope_with_log_volume": null, "hydrostatic_bulk_modulus_GPa": null}, "ground_state": {"method": "r²SCAN", "program": "dft", "energy_above_hull_meV_per_atom": 43, "magnetic_order": "antiferromagnetic"}, "notes_on_the_results": {"notes": ["The moments end in another state, even with no strain, so the numbers that follow may be far off, and don't count as results. With 2% less and more volume (steps of 0.02 in ln V), and the shape and atoms relaxed, in the same magnetic order, the pressure changes by +2.78 and −2.33 GPa, which is a bulk modulus of 128 GPa. Each 1% of volume changes a by 0.33%, b by 0.29% and c by 0.38%. The integral of the spin density's size, which is 0.54 μB per atom, changes by −24.63% when squeezed and by +23.70% when stretched, so d ln m/d ln V is 12.08."]}, "run_times": {"this_property": ["r²SCAN relaxation in a fixed cell, 6 runs (16 atoms, 350 k-points, spin-polarised): from 3.7 min (3 steps) to 9.1 min (6 steps) on 16 vCPUs (Intel Xeon), summing to 43 min."]}}